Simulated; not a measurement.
{"formula": "Ce3YN4", "space_group": "Cmmm", "property": "band gap", "method": {"name": "HSE06, without phonons or spin–orbit coupling", "program": "dft", "known_error": "In our tests HSE06 left no gap in two magnets that are measured to have one of about 1 eV or more."}, "notes": ["The calculation keeps the crystal's symmetry, so it could miss a gap that needs orbitals or charges to order, or atoms to pair.", "The remaining notes are on the crystal's structure and ground state.", "r²SCAN leaves the 4f electron of trivalent Ce at the Fermi level, which can make an insulator a metal. A partly filled 4f shell has several states in r²SCAN, and a calculation can end in one that is up to 0.1 eV per atom above the lowest.", "r²SCAN can give a metal moments that are too large, or that the real one lacks, and can choose the wrong order."], "caution": "Some of these results are doubtful; see the notes after them.", "structure": {"cell": {"a": 7.127, "b": 10.064, "c": 3.557}, "sites": [["Ce", "2a", 0, 0, 0], ["Ce", "4f", 0.25, 0.25, 0.5], ["Y", "2b", 0.5, 0, 0], ["N", "4h", 0.2537, 0, 0.5], ["N", "4i", 0, 0.2531, 0]], "relaxed_in": "r²SCAN", "starting_structure": "a calculated one from the Alexandria database"}, "values": {"band_gap_eV": 0.0, "sizes_of_the_largest_moments_within_atomic_spheres_μB": {"Ce": 0.89}}, "ground_state": {"method": "r²SCAN", "program": "dft", "energy_above_hull_meV_per_atom": 16, "band_gap_eV": 0.0, "magnetic_order": "ferromagnetic", "kind_of_order_is_decided_in_this_method": false}, "notes_on_the_results": {"notes": ["Neither spin has a gap at the Fermi level in HSE06.", "HSE06's run for the gap ends with other moments than the ground state's: the net moment per formula unit goes from 2.02 to 2.86 μB.", "The remaining notes are on the crystal's structure and ground state.", "The magnetic order is undecided, since the lowest states are too close to rank with confidence."]}, "run_times": {"this_property": ["HSE06 single point with band energies, 2 runs (8 atoms, 128 k-points, bands at 3 k-points, spin-polarised): 6.5 to 15 min each on 16 vCPUs (Intel Xeon).", "PBEsol+U single point, 2 runs (8 atoms, 16 k-points, spin-polarised): 9 to 17 s each on 4 vCPUs (Intel Xeon).", "PBEsol+U search for the lowest filling of the orbitals (8 atoms, 16 k-points, spin-polarised, light settings): 34 s on 4 vCPUs (Intel Xeon).", "Together these used 5.7 vCPU-hours."]}}